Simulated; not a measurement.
{"formula": "BaZrO3", "space_group": "Pm-3m", "property": "the elastic constants, and the bulk, shear and Young's moduli", "method": {"name": "small strains, starting from the crystal as relaxed in MS2", "program": "VASP 6.6.1", "run_in": "MS2", "as_run": ["VASP strained the relaxed crystal, in MS2."], "in_general": "The cell is strained slightly along each independent direction, its atoms are relaxed, and the elastic constants are read from the stresses, in the ground state's own method and magnetic order. The moduli are Hill's means for a dense polycrystal at 0 K. They say how a perfect crystal gives at first, and nothing of when it yields or breaks. Our DFT code, VASP or ABINIT gives the forces and stresses, and our own scripts fit the constants to them. Outside our DFT code they also relax the atoms, and they correct VASP's stress for its cutoff."}, "notes": ["VASP strained the relaxed crystal, in MS2."], "structure": {"cell": {"a": 4.198}, "sites": [["Ba", "1a", 0, 0, 0], ["Zr", "1b", 0.5, 0.5, 0.5], ["O", "3c", 0, 0.5, 0.5]], "relaxed_in": "MS2", "starting_structure": "a measured one from the Crystallography Open Database"}, "values": {"bulk_modulus_in_GPa": 162, "shear_modulus_in_GPa": 99, "Young's_modulus_in_GPa": 247}, "notes_on_the_results": {"notes": ["Elastic constants in GPa (atoms relaxed under strains of about 1%): C₁₁ = 319, C₁₂ = 83.2, C₄₄ = 88.6.", "A polycrystal, by Hill's mean: bulk modulus 162 GPa, shear modulus 99.3 GPa, Young's modulus 247 GPa, Poisson's ratio 0.25."]}, "run_times": {"this_calculation": ["The learned potential PET-OMat, finite-difference Hessian to precondition DFT's relaxation, 2 runs (5 atoms): 1 s each on 4 vCPUs (Intel Xeon).", "VASP, MS2 relaxation in a fixed cell for the elastic constants, 2 runs (5 atoms, 256 k-points, 1 step): 56 to 62 s each on 4 vCPUs (AMD EPYC).", "Together these used 8.0 vCPU-minutes."]}}